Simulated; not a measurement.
{"formula": "Tl2BeSnSe4", "space_group": "I-4", "property": "electric field gradients and quadrupole couplings", "method": {"name": "r²SCAN+rVV10", "program": "dft", "known_error": "In our tests on 74 crystals, 83 quadrupole couplings of various elements lay typically 10% from the measured ones, and within 25% four times in five, though small ones can be far off."}, "notes": ["The gradients are for atoms at rest. Vzz is the tensor's principal value of largest size. A coupling is the size of eQVzz/h, for the isotope's tabulated quadrupole moment Q (Stone, IAEA, INDC(NDS)-0833, 2021). A site's number counts its element's sites in the structure's order.", "Spin–orbit coupling is left out, which can move the gradients at and beside Tl and Sn. In our tests it moved some heavy elements' by next to nothing, and Bi's in Bi₂Se₃ by over half.", "We haven't compared a gradient at Tl1 and Tl2 with measurement, so the known error doesn't cover it.", "The remaining notes are on the crystal's structure and ground state.", "The gap in r²SCAN+rVV10 is typically 20 to 30% too narrow, by our tests.", "With spin–orbit coupling a gap in r²SCAN+rVV10 is usually too narrow, so it needn't be nearer the real one than the gap without."], "structure": {"cell": {"a": 7.267, "c": 8.278}, "sites": [["Tl", "2a", 0, 0, 0], ["Tl", "2c", 0, 0.5, 0.25], ["Be", "2b", 0, 0, 0.5], ["Sn", "2d", 0, 0.5, 0.75], ["Se", "8g", 0.1601, 0.2334, 0.6069]], "relaxed_in": "r²SCAN+rVV10", "starting_structure": "a calculated one from the Alexandria database"}, "values": {"sites": {"Tl1": {"Vzz_1e21_V_per_m2": 12.1, "asymmetry": 0.0}, "Tl2": {"Vzz_1e21_V_per_m2": 9.08, "asymmetry": 0.0}, "Be": {"Vzz_1e21_V_per_m2": 0.31, "asymmetry": 0.0, "Vzz_axis": "along c", "isotope": "9Be", "quadrupole_coupling_size_MHz": 0.396, "highest_NQR_line_MHz": 0.198}, "Sn": {"Vzz_1e21_V_per_m2": 6.5, "asymmetry": 0.0}, "Se": {"Vzz_1e21_V_per_m2": 28.2, "asymmetry": 0.26}}}, "ground_state": {"method": "r²SCAN+rVV10", "program": "dft", "energy_above_hull_meV_per_atom": 59, "magnetic_order": "none"}, "run_times": {"this_property": ["r²SCAN+rVV10 single point with electric field gradients (8 atoms, 192 k-points): 21 s on 4 vCPUs (Intel Xeon)."]}}